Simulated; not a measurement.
{"material": "amorphous Si₅₉Mg₄₁ oxynitride with 36% N", "family": "silicate glasses and oxynitrides", "design": {"base": "Si", "second": "Mg", "second_percent": 41, "third": null, "third_percent": 0, "fourth": null, "fourth_percent": 0, "nitrogen": 36}, "nominal_atomic_percent": {"Mg": 17.47, "N": 20.66, "O": 36.74, "Si": 25.13}, "method": "One cell of this glass, which learned potentials quenched from the melt and DFT then relaxed. One cell's values scatter about the glass's. Springs kept the hot anions from pairing. So fast a quench leaves more disorder than a real glass has, and the composition may really crystallise or unmix. VASP then calculated the cells in r²SCAN+rVV10 at one k-point, without spin. A cell counts as relaxed if no force is over 0.15 eV/Å. A learned potential proposes how the ions follow a strain or a field, and directions in which it slides are pinned. That can leave one cell's modulus a fifth too high. The moduli are Voigt's averages, an upper bound. Neighbours are counted within 1.32 times the cation's usual distance to its three nearest anions, and their means are over the cations. The mean bond length averages each kind of bond's median. The formation energy is from the elements' crystals and molecules, whose runs had their own cutoff and k-meshes, with no correction. The electrons' responses are plain r²SCAN's. The spectrum is of independent electrons on a finer mesh, with the empty bands raised by HSE06's shift. Tauc's line is fitted where α is 30,000 to 200,000 per cm, and no gap is given where it ends well below the cells' lowest transitions. The index is at 633 nm, from ε∞ in a finite field, with that spectrum's dispersion.", "check_against_measurements": {"summary": "Against measurements on dense films and bulk glasses of oxides and oxynitrides, this method's mean error, and its root-mean-square error in a change, were: density 1% low and 5% (45 cases); Young's modulus 18% low and 21% (29 cases); index 1% high and 3% (34 cases); dielectric constant κ 3% low and 37% (76 cases); Tauc gap 13% low and 23% (31 cases, and 1 with no value). Over amorphous materials of all sorts, they were 1% high and 2% for 50 bond lengths, and 1% high and 13% for 53 coordination numbers. No formation energy or thermal conductivity was compared.", "properties": {"density": {"bar": "met", "least_change_taken_as_resolved": "12%"}, "Young's modulus": {"bar": "missed, with an error in a change of 21% (23% among films), against a bar of 11% and 64% for predicting no change", "least_change_taken_as_resolved": "26%"}, "refractive index": {"bar": "missed, with an error in a change of 4.1% among films, against a bar of 3.5% and 19% for predicting no change", "least_change_taken_as_resolved": "7%"}, "dielectric constant κ": {"bar": "missed, with an error in a change of 37% (45% among films), against a bar of 15% and 90% for predicting no change", "least_change_taken_as_resolved": "45%"}, "Tauc gap": {"bar": "missed, with an error in a change of 23%, against a bar of 9% and 39% for predicting no change", "least_change_taken_as_resolved": "26%"}, "mean bond length": {"bar": "missed, with an error in a change of 2.7% among films, against a bar of 2% and 22% for predicting no change", "least_change_taken_as_resolved": "4%"}, "mean coordination number": {"bar": "missed, with an error in a change of 13% (15% among films), against a bar of 10% and 69% for predicting no change", "least_change_taken_as_resolved": "17%"}}}, "atoms_in_the_cell": {"Mg": 17, "N": 20, "O": 35, "Si": 24}, "density_g_per_cm3": 2.92, "youngs_modulus_gpa": 156.363, "mean_coordination": 4.293, "mean_bond_length_angstrom": 1.855, "formation_energy_ev_per_atom": -2.26, "static_dielectric_constant": 8.218, "refractive_index": 1.766, "tauc_gap_ev": 4.942, "bulk_modulus_gpa": 114.47, "shear_modulus_gpa": 61.447, "electronic_dielectric_constant": 3.051, "hse06_gap_between_levels_at_gamma_ev": 4.101, "failures": [], "structure_from_the_learned_potential": {"cubic_cell_side_angstrom": 10.317, "positions_angstrom": {"Mg": [[3.788, 9.499, 7.8], [10.059, 3.725, 1.682], [7.055, 0.623, 4.337], [8.407, 4.295, 8.497], [1.015, 0.397, 3.132], [0.447, 6.687, 5.141], [4.279, 0.101, 0.167], [0.576, 6.319, 0.248], [6.53, 8.718, 1.546], [1.736, 1.618, 6.533], [5.715, 5.679, 2.05], [5.729, 2.461, 8.189], [3.639, 4.124, 5.764], [5.024, 8.523, 4.776], [5.306, 7.27, 9.602], [0.2, 8.04, 2.442], [8.895, 1.281, 7.295]], "N": [[2.311, 10.111, 9.354], [1.953, 7.918, 0.987], [9.365, 5.231, 4.923], [6.092, 3.66, 1.377], [8.247, 3.005, 6.39], [2.778, 0.458, 2.109], [3.813, 6.188, 2.382], [1.775, 6.202, 6.676], [8.189, 4.657, 2.52], [3.294, 7.607, 8.706], [1.788, 2.436, 0.052], [6.598, 4.934, 5.331], [4.933, 0.333, 4.436], [9.603, 8.334, 4.479], [7.187, 6.865, 3.573], [6.781, 6.685, 0.608], [8.165, 9.049, 8.278], [1.048, 2.417, 2.754], [1.493, 4.849, 1.415], [5.364, 2.604, 6.093]], "O": [[6.456, 4.379, 8.083], [1.502, 5.041, 9.19], [5.427, 0.233, 1.798], [3.554, 0.809, 6.838], [3.675, 2.911, 1.896], [0.52, 2.977, 5.333], [7.092, 2.586, 3.891], [2.38, 3.559, 7.166], [3.866, 8.148, 6.243], [0.198, 9.184, 6.929], [9.809, 9.995, 2.19], [4.824, 1.956, 9.862], [4.6, 8.343, 0.764], [4.376, 5.631, 6.824], [3.899, 8.704, 3.138], [6.381, 6.883, 7.642], [0.473, 7.905, 9.187], [5.621, 9.617, 8.988], [9.413, 6.921, 1.363], [7.296, 9.395, 3.28], [8.471, 2.036, 1.673], [1.341, 6.741, 3.414], [0.486, 1.486, 7.987], [3.854, 4.339, 10.145], [7.71, 10.061, 0.411], [7.362, 1.32, 8.552], [2.948, 2.255, 4.872], [2.408, 4.502, 4.072], [10.034, 0.76, 10.203], [7.053, 8.434, 5.706], [8.994, 7.062, 7.232], [8.992, 4.825, 10.299], [0.991, 0.234, 5.017], [10.15, 4.387, 7.409], [8.688, 0.327, 5.585]], "Si": [[4.289, 1.404, 5.531], [4.244, 0.026, 2.869], [6.007, 5.411, 6.916], [9.008, 0.535, 1.103], [3.477, 7.741, 1.793], [4.719, 3.15, 0.635], [7.93, 8.213, 4.175], [7.154, 10.148, 9.146], [8.197, 5.896, 1.031], [9.746, 8.323, 8.039], [1.66, 3.045, 4.154], [2.284, 5.596, 2.75], [9.577, 3.917, 5.895], [7.35, 3.16, 2.288], [2.094, 8.434, 9.68], [7.554, 7.899, 7.161], [2.336, 2.016, 1.671], [10.004, 9.696, 5.421], [1.151, 1.09, 9.428], [6.822, 3.231, 5.471], [7.92, 5.468, 4.11], [1.444, 4.805, 7.561], [2.237, 4.147, 0.051], [3.223, 6.943, 7.13]]}}, "structure_relaxed_by_dft": {"cubic_cell_side_angstrom": 10.31, "positions_angstrom": {"Mg": [[3.778, 9.486, 7.796], [10.046, 3.731, 1.675], [7.071, 0.637, 4.35], [8.409, 4.373, 8.485], [1.017, 0.382, 3.146], [0.452, 6.68, 5.136], [4.269, 0.092, 0.165], [0.565, 6.304, 0.243], [6.52, 8.71, 1.557], [1.744, 1.619, 6.535], [5.697, 5.661, 1.996], [5.723, 2.471, 8.186], [3.62, 4.126, 5.754], [5.023, 8.507, 4.782], [5.304, 7.311, 9.571], [0.221, 8.033, 2.434], [8.898, 1.318, 7.305]], "N": [[2.305, 10.099, 9.357], [1.949, 7.907, 0.995], [9.361, 5.225, 4.902], [6.086, 3.652, 1.361], [8.233, 3.014, 6.383], [2.778, 0.446, 2.116], [3.813, 6.18, 2.38], [1.77, 6.188, 6.666], [8.183, 4.662, 2.499], [3.284, 7.597, 8.702], [1.784, 2.427, 0.055], [6.588, 4.953, 5.326], [4.942, 0.332, 4.436], [9.612, 8.334, 4.485], [7.196, 6.881, 3.558], [6.777, 6.695, 0.594], [8.16, 9.03, 8.284], [1.036, 2.404, 2.751], [1.492, 4.843, 1.417], [5.357, 2.615, 6.082]], "O": [[6.45, 4.39, 8.076], [1.49, 5.028, 9.186], [5.426, 0.235, 1.788], [3.562, 0.805, 6.841], [3.67, 2.897, 1.892], [0.521, 2.971, 5.337], [7.086, 2.601, 3.884], [2.383, 3.549, 7.167], [3.859, 8.139, 6.237], [0.209, 9.151, 6.937], [9.813, 9.98, 2.184], [4.812, 1.94, 9.845], [4.59, 8.346, 0.758], [4.361, 5.624, 6.821], [3.924, 8.689, 3.137], [6.348, 6.9, 7.633], [0.471, 7.881, 9.192], [5.621, 9.576, 8.979], [9.414, 6.921, 1.378], [7.315, 9.417, 3.274], [8.47, 2.03, 1.67], [1.353, 6.736, 3.421], [0.488, 1.482, 7.979], [3.848, 4.328, 10.134], [7.701, 10.052, 0.413], [7.339, 1.306, 8.53], [2.944, 2.246, 4.871], [2.403, 4.485, 4.064], [10.018, 0.753, 10.186], [7.043, 8.433, 5.697], [8.968, 7.028, 7.245], [9.008, 4.842, 10.289], [1.001, 0.238, 5.036], [10.14, 4.385, 7.397], [8.686, 0.33, 5.613]], "Si": [[4.29, 1.401, 5.53], [4.252, 0.027, 2.87], [5.993, 5.42, 6.908], [9.001, 0.529, 1.104], [3.477, 7.733, 1.792], [4.713, 3.136, 0.629], [7.942, 8.225, 4.164], [7.149, 10.13, 9.14], [8.194, 5.908, 1.028], [9.736, 8.297, 8.044], [1.65, 3.029, 4.15], [2.287, 5.587, 2.751], [9.564, 3.915, 5.882], [7.345, 3.162, 2.278], [2.091, 8.423, 9.682], [7.538, 7.894, 7.156], [2.328, 2.001, 1.675], [10.006, 9.688, 5.44], [1.15, 1.082, 9.423], [6.814, 3.249, 5.468], [7.916, 5.477, 4.094], [1.439, 4.797, 7.555], [2.23, 4.136, 0.054], [3.212, 6.935, 7.127]]}}, "run_times": ["melt and quench on the learned potential PET-MAD-S 1.6 (with VASP's single points, to correct its pressure), 6 runs (96 to 99 atoms): 5,670 to 6,690 s each on 4 vCPUs (AMD EPYC).", "r²SCAN+rVV10 relaxation in VASP, 6 runs (96 to 99 atoms): 228 to 336 s each on 16 vCPUs (AMD EPYC, Intel Xeon).", "r²SCAN response to a field in VASP, 4 runs (96 to 99 atoms): 773 to 982 s each on 16 vCPUs (AMD EPYC).", "r²SCAN+rVV10 force constants in VASP, 4 runs (96 to 99 atoms): 386 to 585 s each on 16 vCPUs (AMD EPYC, Intel Xeon).", "r²SCAN+rVV10 elastic constants in VASP, 6 runs (96 to 99 atoms): 530 to 942 s each on 16 vCPUs (AMD EPYC).", "HSE06 levels in VASP, 4 runs (96 to 99 atoms): 117 to 148 s each on 16 vCPUs (AMD EPYC).", "r²SCAN optical spectrum in VASP, 4 runs (96 to 99 atoms): 315 to 411 s each on 16 vCPUs (AMD EPYC, Intel Xeon)."]}